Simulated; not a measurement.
{"formula": "ScNi2Al", "space_group": "P6_3/mmc", "property": "plasma frequency and Fermi velocity", "method": {"name": "r²SCAN", "program": "The DFT code and BoltzTraP2 26.3.1", "known_error": "In our tests on 28 metals, its plasma frequencies missed the measured ones by 13% in the median and were mostly too high, most of all in the magnets Fe and FeSn, at 1.7 and 2.6 times the measured."}, "notes": ["BoltzTraP2 interpolated the bands from 13440 irreducible k-points. The sums over the Fermi surface are at 300 K, without spin–orbit coupling. The plasma frequency is Drude's, unscreened. All electrons are taken to have one mean free path λ, which isn't calculated. Correlations that make electrons heavier are left out."], "structure": {"cell": {"a": 4.248, "c": 7.253}, "sites": [["Sc", "2a", 0, 0, 0], ["Ni", "4f", "1/3", "2/3", 0.5924], ["Al", "2c", "1/3", "2/3", 0.25]], "relaxed_in": "r²SCAN", "starting_structure": "a calculated one from the Open Quantum Materials Database"}, "values": {"plasma_frequency_eV": 3.96, "rms_fermi_velocity_1e5_m_per_s": 3.31, "resistivity_times_mean_free_path_1e-16_ohm_m2": 11.1, "lowest_plasma_frequency_eV": 3.26, "highest_plasma_frequency_eV": 5.07, "resistivity_times_mean_free_path_along_best_axis_1e-16_ohm_m2": 7.52, "resistivity_times_mean_free_path_along_worst_axis_1e-16_ohm_m2": 14.6}, "ground_state": {"method": "r²SCAN", "program": "dft", "energy_above_hull_meV_per_atom": 80, "magnetic_order": "none"}, "notes_on_the_results": {"notes": ["The plasma frequency is 3.26 eV in the ab plane and 5.07 along c, with a root mean square of 3.96. On their own k-mesh, these sums have 0.78 states per eV and atom at the Fermi level.", "The resistivity times λ is 14.6 × 10⁻¹⁶ Ω m² in the ab plane and 7.52 along c, with a harmonic mean of 11.1.", "The remaining notes are on the crystal's structure and ground state.", "The crystal lies 80 meV per atom above another structure of this formula, one from the Materials Project in space group Fm-3m."]}, "run_times": {"this_property": ["r²SCAN single point with band energies, 2 runs (8 atoms, 486 k-points): 20 s (bands at 64 k-points) and 27 s (bands at 150 k-points) on 4 vCPUs (Intel Xeon).", "r²SCAN single point with band energies, 24 runs (8 atoms, 486 k-points): from 5 s (bands at 320 k-points) to 32 s (bands at 1,296 k-points) on 16 vCPUs, summing to 6.3 min.", "BoltzTraP2, band interpolation and Boltzmann transport, 5 runs (8 atoms): from 4 s (5 bands, 150 irreducible k-points) to 44 s (6 bands, 2,288 irreducible k-points) on 4 vCPUs (Intel Xeon), summing to 67 s.", "BoltzTraP2, band interpolation and Boltzmann transport, 2 runs (8 atoms, 6 bands): 4.8 min (6,479 irreducible k-points) and 20 min (13,440 irreducible k-points) on 32 vCPUs.", "Together these used 15 vCPU-hours."]}}